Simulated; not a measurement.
{"formula": "EuMnBi2", "space_group": "I4/mmm", "property": "magnetic moments under pressure", "method": {"name": "r²SCAN+rVV10, from cells of slightly less and more volume with the shape and atoms relaxed, at 0 K", "program": "dft", "known_error": "In our tests of r²SCAN on three strongly magnetic metals, the net moment's fall with pressure was within 12% of the measured one in two of them, but three times too small in YFe₂, and in 29 crystals whose d ln m/d ln V was 1 or more, another meta-GGA found no magnetic order in half, and typically differed by a factor of two in the rest."}, "notes": ["The values leave out spin–orbit coupling.", "The remaining notes are on the crystal's structure and ground state.", "r²SCAN can make the volume of a compound of divalent Eu 5% too small.", "r²SCAN+rVV10 can give a metal moments that are too large, or that the real one lacks, and can choose the wrong order."], "caution": "The crystal's structure or ground state is in some doubt; see the notes after the results.", "values": {"log_moment_slope_with_log_volume": 0.12, "hydrostatic_bulk_modulus_GPa": 39.3}, "structure": {"cell": {"a": 4.522, "c": 22.105}, "sites": [["Eu", "4e", 0, 0, 0.1152], ["Mn", "4d", 0, 0.5, 0.25], ["Bi", "4c", 0, 0.5, 0], ["Bi", "4e", 0, 0, 0.3285]], "relaxed_in": "r²SCAN+rVV10", "starting_structure": "a calculated one from the Materials Project"}, "ground_state": {"method": "r²SCAN+rVV10", "program": "dft", "energy_above_hull_meV_per_atom": 5, "magnetic_order": "antiferromagnetic", "kind_of_order_is_decided_in_this_method": false}, "notes_on_the_results": {"notes": ["With 2% less and more volume (steps of 0.02 in ln V), and the shape and atoms relaxed, in the same magnetic order, the pressure changes by +0.82 and −0.75 GPa, which is a bulk modulus of 39.3 GPa. Each 1% of volume changes a by 0.21% and c by 0.59%.", "The integral of the spin density's size, which is 2.94 μB per atom, changes by −0.25% when squeezed and by +0.24% when stretched, so d ln m/d ln V is 0.12.", "The remaining notes are on the crystal's structure and ground state.", "The crystal lies 5 meV per atom above another structure of this formula, one built by analogy in space group P4/nmm.", "The magnetic order is undecided, since the lowest states are too close to rank with confidence.", "In its magnetic order, a distortion strains the crystal by up to 0.6% and shifts atoms by up to 0.02 Å, which is averaged out in the structure that is given.", "r²SCAN puts europium's filled 4f states too high, which often closes a gap. In that functional the crystal's electrons nearly fill whole bands, so the real one may well be a semiconductor.", "Spin–orbit coupling takes the ground state's density of states at the Fermi level from 0.21 to 0.15 per eV per atom."]}, "run_times": {"this_property": ["r²SCAN+rVV10 relaxation in a fixed cell, 6 runs (8 atoms, 432 k-points, spin-polarised): from 41 s (2 steps) to 84 s (3 steps) on 16 vCPUs (AMD EPYC), summing to 5.6 min."]}}